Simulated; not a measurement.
{"formula": "La2MgHfO6", "space_group": "P2_1/c", "property": "large polarons", "method": {"name": "r²SCAN, by Fröhlich's model and Feynman's solution of it, from the band masses, the Born charges and the vibrations at Γ", "program": "dft", "known_error": "In our tests on six simple semiconductors and halides, the electrons' coupling lay within 20% of the value that follows from measurements in five (listed by Devreese, arXiv:cond-mat/0004497) and was half of it in CuCl (whose measured phonon we took from memory), and holes, edges of d or f bands and compounds of Pb, Bi or Po weren't tested."}, "notes": ["Spin–orbit coupling is left out. Where an edge is made of the levels of Hf, other than s levels, it can change that carrier's mass severalfold, and the other values change with the mass.", "Masses are in electron masses, at the polar phonons' energy from each band edge, and α is the Fröhlich coupling. The model leaves out short-range forces, which can trap a carrier whatever its α.", "Here k is in the reciprocal vectors of the cell that is given.", "The remaining notes are on the crystal's structure and ground state.", "The gap in r²SCAN is typically 20 to 30% too narrow, by our tests."], "values": {"electron_frohlich_coupling": null, "electron_polaron_binding_meV": null, "electron_polaron_mass_m_e": null, "hole_frohlich_coupling": null, "hole_polaron_binding_meV": null, "hole_polaron_mass_m_e": null, "mean_longitudinal_polar_phonon_meV": 66}, "structure": {"cell": {"a": 5.66, "b": 5.761, "c": 9.833, "beta": 124.92}, "sites": [["La", "4e", 0.2384, 0.0419, 0.7489], ["Mg", "2a", 0, 0, 0], ["Hf", "2d", 0.5, 0, 0.5], ["O", "4e", 0.1581, 0.2042, 0.451], ["O", "4e", 0.2443, 0.7079, 0.4484], ["O", "4e", 0.3463, 0.0296, 0.2516]], "relaxed_in": "r²SCAN", "starting_structure": "a calculated one from the Alexandria database"}, "ground_state": {"method": "r²SCAN", "program": "dft", "energy_above_hull_meV_per_atom": 0, "magnetic_order": "none"}, "notes_on_the_results": {"notes": ["ε∞ is 4.33 and ε₀ is 26.6, and 1/ε∞ − 1/ε₀, as a mean over directions, is 0.193. The longitudinal polar modes that screen most lie between 38 and 79 meV.", "Electrons, at Γ: the conductivity mass is 3.8, and α uses ⟨√m⟩² = 4.8. Summed over the polar modes, α is 6.16, and with a mean phonon of 66 meV the length √(ħ/2mω) is 3.5 Å. The polaron is bound by 455 meV, and its mass is 75. With the band's anisotropy, the coupling is taken to add to the polaron's mass as α = 7.39 would in a round band. By direction and band, the masses run from about 2.1 to 16 or more, so one mass stands for them only roughly. The polaron's binding and mass are unsure, since so strongly coupled a carrier may well trap itself and hop, which a large polaron's model doesn't describe. None of these numbers for the electrons counts as a value, since in r²SCAN another valley at the zone-boundary point k = (0.5, 0, 0), or a flat stretch of the band, lies within 0.05 eV of their edge, and the model leaves that out.", "Holes, at the zone-boundary point k = (0.5, 0, 0): the conductivity mass is 1.9, and α uses ⟨√m⟩² = 2.0. Summed over the polar modes, α is 4.00, and with a mean phonon of 66 meV the length √(ħ/2mω) is 5.4 Å. The polaron is bound by 278 meV, and its mass is 5.3. So heavy a carrier, with so short a length, may really be a small polaron, which this model doesn't describe. None of these numbers for the holes counts as a value, since in r²SCAN another valley at Γ, or a flat stretch of the band, lies within 0.05 eV of their edge, and the model leaves that out."]}, "run_times": {"this_property": ["r²SCAN DFPT Γ-point phonons, permittivity and Born charges with their ground state (20 atoms, 36 k-points, further k-points of its own for the field's response): 66 s on 16 vCPUs (AMD EPYC).", "r²SCAN single point with band energies, 2 runs (20 atoms, 36 k-points, bands at 105 k-points): 15 to 19 s each on 16 vCPUs (AMD EPYC).", "r²SCAN single point with band energies, 6 runs (20 atoms, 36 k-points): from 11 s (bands at 6 k-points) to 21 s (bands at 23 k-points) on 4 vCPUs (AMD EPYC), summing to 1.8 min.", "Together these used 34 vCPU-minutes."]}}